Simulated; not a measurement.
{"formula": "MgGeTeO6", "space_group": "P-31c", "property": "vacancy", "of": {"defect": "O vacancy", "charge": 0}, "method": {"name": "r²SCAN supercell, relaxed in a fixed cell", "program": "dft", "known_error": "In 25 pure metals the vacancy's energy was 0.3 eV from the measured one on average and up to 1.1 eV off, and O's in twelve oxides 0.8 eV and up to 1.9; no alloy or metallic compound was checked, and of magnetic compounds only two oxides, whose O vacancies were 0.3 and 0.9 eV too high."}, "notes": ["It is in a supercell of 126 atoms that repeats every 10.4 Å.", "In the compound the chemical potential of O is at most its element's, and wherever it is lower, the vacancy costs less by as much.", "Only the neutral defect was calculated, though in a crystal with a gap a charged one may cost less.", "The values leave out spin–orbit coupling.", "The remaining notes are on the crystal's structure and ground state.", "The gap in r²SCAN is typically 20 to 30% too narrow, by our tests."], "structure": {"cell": {"a": 4.969, "c": 9.096}, "sites": [["Mg", "2b", 0, 0, 0], ["Ge", "2c", "1/3", "2/3", 0.25], ["Te", "2d", "2/3", "1/3", 0.25], ["O", "12i", 0.0045, 0.359, 0.1354]], "relaxed_in": "r²SCAN", "starting_structure": "a calculated one from the Alexandria database"}, "values": {"formation_energy_with_its_atom_put_in_its_element_eV": 3.18, "the_same_with_no_atom_moved_eV": 4.32, "element_as": "O₂ molecules", "change_of_net_moment_muB": 0.0}, "ground_state": {"method": "r²SCAN", "program": "dft", "energy_above_hull_meV_per_atom": 0, "magnetic_order": "none"}, "notes_on_the_results": {"notes": ["Relaxing moves the nearest atoms: 1 Ge by 0.29 Å outwards; 1 Te by 0.23 Å inwards; 1 Mg by 0.24 Å outwards.", "The crystal's gap in r²SCAN is 3.54 eV, and the vacancy leaves 2.0 electrons in it, about 1.1 eV above the valence band. Further filled levels lie up to about 0.3 eV above the valence band.", "A learned potential (PET-OMat) gave DFT its first guess, and found no other low minimum by pushing the atoms around this vacancy. From the undistorted crystal, DFT reached the same energy."]}, "run_times": {"this_property": ["The learned potential PET-OMat, relaxations of a supercell with a vacancy (125 atoms, 1 defect position): 2.1 min on 16 vCPUs (Intel Xeon).", "r²SCAN relaxation in a fixed cell, 3 runs (8 k-points): from 64 s (125 atoms, 8 steps) to 78 s (125 atoms, 6 steps) on 16 vCPUs, summing to 3.5 min.", "r²SCAN single point, 4 runs (125 atoms): from 35 s (8 k-points) to 82 s (8 k-points, spin-polarised) on 16 vCPUs (AMD EPYC), summing to 3.7 min.", "r²SCAN single point, 2 runs (18 atoms): 14 s (56 k-points) and 42 s (84 k-points) on 4 vCPUs.", "r²SCAN single point, 2 runs (125 atoms, 8 k-points, spin-polarised): 5 to 6 s each on one H100 GPU.", "Together these used 2.6 vCPU-hours and 11 s of an H100.", "Its runs, timed or not, include those on the perfect crystal, but not any shared ones behind its element's energy."]}}